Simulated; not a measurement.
{"formula": "ScHfGa2", "space_group": "Amm2", "property": "optical response and colour of a metal", "method": {"name": "r²SCAN", "program": "dft", "known_error": "In our tests on 21 metals, its reflectance near 633 nm missed the measured one by 4 percentage points in the median, but by 19 to 28 in copper, TiN and AuAl₂, and in an earlier test by 38 in VN."}, "notes": ["The spectrum is that of independent particles, without local fields or spin–orbit coupling. The free electrons' damping isn't calculated, but taken as 0.1 eV. The transitions between bands are smeared by 0.1 eV, and their lifetimes, which would smooth peaks and dips, are left out.", "A reflectance is a flat surface's at normal incidence, and the colour is that of its mirror reflection in daylight. They and ε are means over polarisations. The film is free-standing and has that mean ε, and the sunlight is AM1.5G. The sphere is far smaller than the wavelength, and a value for a range is a mean over photon energy. The dip is the lowest clear local minimum from 390 to 750 nm, and its place is only rough.", "The lowest plasmon is taken as the first energy at which ε₁ rises through zero with an ε₂ under 2, or under 5 if that zero is sharp. The strongest peak of energy loss can lie far higher. Over 8 eV ε₁ often grazes zero, so the plasmon can be many eV wide, and another zero could have counted. Its energy hasn't been tested against measurement."], "structure": {"cell": {"a": 3.786, "b": 3.994, "c": 10.097}, "sites": [["Sc", "2a", 0, 0, 0], ["Hf", "2b", 0.5, 0, 0.2791], ["Ga", "2a", 0, 0, 0.7245], ["Ga", "2b", 0.5, 0, 0.5587]], "relaxed_in": "r²SCAN", "starting_structure": "a calculated one from the Alexandria database"}, "values": {"unscreened_plasma_energy_of_free_electrons_eV": 3.84, "least_unscreened_plasma_energy_over_polarisations_eV": 2.66, "polarisation_of_plasmon_and_onset": "along a", "lowest_plasmon_eV": 14.42, "interband_onset_eV": null, "reflectance_percent": {"450 nm": 34, "550 nm": 46, "633 nm": 47, "650 nm": 48}, "permittivity_at_633_nm": {"ε1": 0.27, "ε2": 15}, "dip_in_reflectance": {"wavelength_nm": 460, "reflectance_percent": 34}, "interband_ε2": {"0.5 eV": 50, "0.75 eV": 34, "1 eV": 25, "1.25 eV": 18, "1.5 eV": 17, "2 eV": 14, "3 eV": 11, "5 eV": 11}, "colour_CIELAB": {"L*": 74, "a*": -4, "b*": 12, "C*": 12}, "sunlight_absorbed_by_an_opaque_piece_percent": 48, "daylight_through_a_10_nm_film_percent": 34, "width_of_hyperbolic_range_eV": 0.0, "absorption_of_a_small_sphere_in_water_um2_per_um3": {"400 to 700 nm": 18, "700 to 1350 nm": 7.3}, "mean_interband_ε2_from_800_to_2500_nm": 27}, "ground_state": {"method": "r²SCAN", "program": "dft", "energy_above_hull_meV_per_atom": 24, "magnetic_order": "none"}, "notes_on_the_results": {"notes": ["The free electrons' plasma energy is 3.84 eV (5.0 along a, 2.7 along b and 3.5 along c). The plasmon is given for light polarised along a, where the crystal conducts best. That polarisation's ε₁ first rises through zero at 1.95 eV, but with an ε₂ of 9.5 that is too damped to count as a plasmon. The lowest zero that is sharp, or has little loss, is the plasmon at 14.42 eV.", "Up to 8 eV, the mean ε₂ of the transitions between bands has local peaks of 11 at 3.2 eV and 14 at 5.9 eV. For light polarised along a, the ε₂ of the transitions between bands is already over 1 at 0.3 eV, the lowest energy that is looked at, so no onset is given. A clear window, in which it stays under 1 just above the plasmon, is looked for only where the plasmon lies under 5 eV.", "At 633 nm, by axis, ε is 0.16 + 9.4i along a, 4.4 + 14i along b and −3.7 + 21i along c. Depending on the polarisation, it reflects 41% along a, 43% along b and 58% along c, a contrast of 17 points.", "Between 0.5 and 5 eV, a small sphere of it in water absorbs with its most prominent peak at 2.56 eV, where its cross-section for each volume is 27 μm² per μm³ and ε is −1.8 + 5.9i for the polarisation that absorbs most. By 5 eV that cross-section has risen further, to 33. The sphere's plasmon needs ε₁ near −3.5 and a small ε₂.", "From 0.63 eV to 2.63 eV, ε₁ is negative for one polarisation and positive for another, and that is the widest of several such stretches. But to count as hyperbolic it has to be larger in size than ε₂ in both, and no such range is 0.05 eV wide. Within that stretch it comes nearest at 2.28 eV, where ε is 4.9 + 9.8i along a, 4.0 + 14i along b and −6.6 + 12i along c."]}, "run_times": {"this_property": ["r²SCAN single point with independent-particle optics (4 atoms, 864 k-points, 432-point k-mesh for the optics, 66 bands, k·p interpolation between the k-points): 51 s on 4 vCPUs (AMD EPYC)."]}}